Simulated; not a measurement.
{"formula": "Cs2MgSe2", "space_group": "Ibam", "property": "band gap", "method": {"name": "HSE06, without phonons or spin–orbit coupling, but for the values that name the coupling", "program": "dft", "known_error": "In our tests on 150 semiconductors to which it gave 1 to 4 eV, HSE06 missed the measured gap by 0.3 eV on average, and was up to about 1 eV too narrow in ionic ones."}, "notes": ["Coordinates of k are in the reciprocal axes of the conventional cell."], "values": {"band_gap_eV": 3.32, "gap_type": "indirect", "valence_top_at": "zone-boundary point k = (0, 1, 0)", "conduction_bottom_at": "Γ", "least_direct_gap_eV": 3.62, "least_direct_gap_at": "Γ", "band_gap_with_spin_orbit_eV": 3.32}, "structure": {"cell": {"a": 7.577, "b": 14.327, "c": 6.742}, "sites": [["Cs", "8j", 0.1575, 0.3505, 0], ["Mg", "4a", 0, 0, 0.25], ["Se", "8j", 0.1822, 0.0981, 0]], "relaxed_in": "r²SCAN+rVV10", "starting_structure": "a calculated one, made by putting other elements into a structure from the Materials Project or the Crystallography Open Database and relaxing it with the learned potential PET-OMat"}, "ground_state": {"method": "r²SCAN+rVV10", "program": "dft", "energy_above_hull_meV_per_atom": 0, "band_gap_eV": 2.89, "magnetic_order": "none"}, "notes_on_the_results": {"notes": ["Spin–orbit coupling doesn't change the gap in r²SCAN on this structure, and so is taken not to change HSE06's."]}, "run_times": {"this_property": ["HSE06 single point with band energies (10 atoms, 32 k-points, bands at 3 k-points): 21 s on 16 vCPUs (Intel Xeon).", "r²SCAN single point, 2 runs (10 atoms): 10 s (32 k-points) and 30 s (120 k-points) on 4 vCPUs (Intel Xeon).", "r²SCAN single point with band energies (10 atoms, 32 k-points, bands at 60 k-points): 15 s on 16 vCPUs (Intel Xeon).", "r²SCAN single point with band energies (10 atoms, 32 k-points, bands at 16 k-points): 15 s on 4 vCPUs (Intel Xeon).", "r²SCAN+SOC single point with band energies (10 atoms, 32 k-points, with a search for the band edges over many further k-points): 16 s on 16 vCPUs (Intel Xeon).", "Together these used 18 vCPU-minutes.", "Of these, the runs added for a study of the band edges with spin–orbit coupling (methods run: r²SCAN, r²SCAN+SOC) used 12 vCPU-minutes.", "A calculation may also rest on runs that weren't added for it."]}}